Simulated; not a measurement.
{"formula": "Dy2O3", "space_group": "Ia-3", "property": "point defect", "of": {"defect": "In on Dy's site", "site": ["Dy", "8a", 0, 0, 0]}, "method": {"name": "r²SCAN supercell at one k-point, searched from several starting structures in PBEsol, corrected for its size, and set against HSE06's band edges, with the energies of the states that are stable or nearly so from a larger supercell of 160 atoms", "program": "VASP 6.6.1, with our DFT code for the band edges and the permittivity, and pydefect 0.10.1 for the correction", "known_error": "This sort of defect wasn't checked systematically, but donors' levels deeper than 0.1 eV were 0.4 eV from measured ones on average, and anion vacancies' 0.6 eV; formation energies were 0.5 eV off for Schottky and Frenkel pairs, nearly all in halides, and a like calculation of neutral oxygen vacancies was 0.8 eV off; those tests had no larger supercell."}, "notes": ["Aligned by the mean electrostatic potential, HSE06's valence-band top lies 0.71 eV below r²SCAN's, and its conduction-band bottom 0.25 eV above r²SCAN's, whose gap is 4.52 eV with the supercell's settings. The 4f electrons of Dy are held in the core, so any band edge, level or trapping that they would bring is left out. Unless it is said below, a deep level stays put while those edges move, so its depth changes by that edge's shift.", "An electron that might trap itself beside it wasn't sought. Only the nearest neighbours are listed, so longer bonds may be left out. An element's sites are numbered in the order in which the structure lists them. HSE06 often makes so wide a gap too narrow, by a few tenths of an eV or, in the widest, by over 2 eV, so levels may lie further from one edge or both than is given, and one just inside the true gap may be missed. The edges' error also passes into the formation energies of charged states, and of those with a shallow or localised carrier.", "The remaining notes are on the crystal's structure and ground state.", "Dy is calculated as trivalent, with its 4f electrons held in the core, so their moment and levels are left out. Its PAW file is pslibrary's, regenerated with an added f projector that was set by agreement with VASP.", "The gap in r²SCAN is usually too narrow, but the 4f levels that are left out, above all Pr's and Tb's, can really lie inside a wide gap, and make the real one narrower still."], "caution": "Some of these results are doubtful; see the notes after them.", "values": {"host_band_gap_eV": 5.48, "stable_charges": [0, -2], "transition_levels": [{"charges": "0/-2", "above_valence_band_eV": 4.74, "below_conduction_band_eV": 0.74}], "formation_energy_with_fermi_level_at_valence_band_top_eV": {"0": 0.3, "-1": 5.39, "-2": 9.78}, "formation_energy_with_fermi_level_in_mid_gap_eV": 0.3, "growth_for_these_energies": {"favours_the_defect": "most", "chemical_potentials_from_elements_at_0_K_eV": {"In": -2.98, "Dy": -8.13}, "in_equilibrium_with": ["solid In₂O₃ from the Materials Project"]}, "capture_of_a_carrier": {"charge_before": -2, "captures": "hole", "zero_phonon_line_eV": 4.39, "relaxation_energy_eV": 1.34, "mean_phonon_energy_meV": 42, "huang_rhys_factor": 31.6, "classical_barrier_to_nonradiative_capture_eV": 1.73, "emission_peak_if_radiative_eV": 3.05, "emission_width_at_300_K_eV": 0.68}}, "structure": {"cell": {"a": 10.598}, "sites": [["Dy", "8a", 0, 0, 0], ["Dy", "24d", 0.2825, 0, 0.25], ["O", "48e", 0.0986, 0.141, 0.6295]], "relaxed_in": "r²SCAN", "starting_structure": "a calculated one from the Materials Project"}, "ground_state": {"method": "r²SCAN", "program": "our DFT code", "energy_above_hull_meV_per_atom": 0, "magnetic_order_without_4f_moments": "none"}, "notes_on_the_results": {"notes": ["Charges from +2 to −2 were calculated, in a supercell of 80 atoms whose images lie 10.6 Å apart. There, at one mean-value k-point, away from Γ, VASP relaxed 45 defect structures with PBEsol, and then, with r²SCAN, the best at each charge that the defect held. A relaxation stops, often at its first step in the second functional, once it is predicted to gain under 4 meV more in the first or 8 meV in the second, and that gain is counted. One that runs out of steps may have up to 50 meV left. The size correction (after Kumagai and Oba) uses a static permittivity of 12.8. Each of two sites of Dy had its own search through the charges. The numbers here are for the site Dy1, on which the defect costs least in r²SCAN, to within 0.1 eV, in mid-gap.", "With r²SCAN, VASP also relaxed the states that are stable or nearly so in a larger supercell, of 160 atoms whose images lie 15.0 Å apart, and corrected them likewise. That changed their energies by −0.01 eV at +1 with the hole trapped, 0.00 eV at 0, −0.02 eV at −1 and −0.08 eV at −2. The results include those changes, while the structures, the relaxation that follows a capture and any other state's energy are the first cell's. Counting from the valence-band top, the first cell alone gave (+1/0) at 0.57 eV; (0/−2) at 4.78 eV. Not all of that is settled.", "The level (0/−2) takes more than one electron at once (negative U), and there the charge −1 lies 0.36 eV higher.", "At a charge of 0, it has 6 O at 2.23 Å, where Dy had 6 O at 2.28 Å. At a charge of −2, it has 6 O at 2.61 Å, where Dy had 6 O at 2.28 Å, and lies 0.3 Å off the site. At a charge of +1 the defect has the localised hole. 63% of its orbital is on one O, with 10% on another O nearby. The first O's bond to In, of 2.23 Å, lengthens by 0.06 Å, and its 3 bonds to Dy, of 2.25 to 2.34 Å, lengthen by between 0.07 and 0.25 Å.", "At a charge of +2 it or the atoms near it can rearrange, but the best such structure that was found misses being stable by 0.42 eV where it comes nearest: it has 6 O at 2.10 to 2.23 Å, where Dy had 6 O at 2.28 Å, and lies 0.4 Å off the site, and 2 O atoms have moved 0.6 to 0.7 Å off their sites.", "At a charge of −2 the defect can capture a hole from the valence-band top, which frees 4.39 eV. The atoms then move, by 4.4 amu^½ Å in mass-weighted distance, and give 1.34 eV to phonons, so the emission peaks at 3.05 eV. Of that relaxation, 0.33 eV is the correction for the cell's size, mostly for the ions' polarisation beyond it. The motion and its forces are only those within the cell. By the forces that set off that motion, the phonons' mean energy is 42 meV, and so the Huang–Rhys factor is 32. That makes the band 0.56 eV wide at half its height in the cold, and 0.68 eV at 300 K. The two states' parabolas cross 1.7 eV up, which is the classical barrier to capture without light. Any error in HSE06's gap passes into these energies. This capture is at the level (−1/−2), 4.39 eV above the valence-band top and 1.10 eV below the conduction-band bottom. That isn't among the levels above, since the state at a charge of −1 misses being stable by 0.36 eV where it comes nearest. In that state, with one unpaired electron and 45% of the atoms' spin on one In, it has 6 O at 2.39 Å, where Dy had 6 O at 2.28 Å. Stiff modes rule the phonons' mean energy, so the Huang–Rhys factor is a lower bound. The hole is taken from its band's edge, though by this method it first traps itself in this crystal, by 0.48 eV, which would lower the zero-phonon line by as much. In our tests in GaN, this method's emission peaks were 0.15 to 0.9 eV too low.", "The levels on the other site are only for information, and are from r²SCAN's energies in the first supercell, counted from HSE06's valence-band top. On Dy2 it costs 0.10 eV more in mid-gap, and has (+2/+1) unsettled at 0.10 eV; (+1/0) at 0.72 eV; (0/−2) at 4.92 eV.", "A hole traps itself beside it by 0.58 eV, and in the perfect crystal by 0.48 eV, so the defect hardly binds it, and the energy and levels at a charge of +1 aren't counted.", "These numbers aren't settled, and are only for information. With the Fermi level at the valence-band top, the formation energy came out at 0.14 eV at a charge of +2 and −0.28 eV at +1. A localised carrier's energy is from an orbital of the distorted cell without it, and moves with its band edge from r²SCAN to HSE06. Counted from the valence-band top, the runs put the level (+1/0) at 0.58 eV.", "O₂ is taken as no richer than at 1000 K and 1 bar, and all else is at 0 K. With the Fermi level less than 0.59 eV below the conduction-band bottom its energy is below zero, so it would form until it had pushed the Fermi level back.", "This defect has no settled list of stable charges in HSE06 or DD-RSH-CAM, so the functionals aren't compared on those, or on whether it has donor or acceptor levels. The one level that can be compared is (0/−2): r²SCAN and DD-RSH-CAM put it 86% and 83% of the way up their gaps, and differ by 3% of the gap. Levels that aren't settled in HSE06 or DD-RSH-CAM are left out of this comparison, and the functionals may differ more on those. These results aren't independent: each hybrid starts from r²SCAN's structures and spins and tries no other charge, and r²SCAN takes HSE06's band edges.", "The remaining notes are on the crystal's structure and ground state.", "Only estimates put some other structures of this formula higher, so one may still be lower. They rest partly on a stored DFT result in VASP's r²SCAN+rVV10, shifted by a fit to the scale of our DFT code's r²SCAN, and partly on a structure that a learned potential relaxed, and DFT didn't."]}, "run_times": {"this_property": ["Our DFT code, r²SCAN single point (40 atoms, 3×3×3 k-mesh): 10 s on 4 vCPUs (AMD EPYC).", "Our DFT code, HSE06 single point with band energies (40 atoms, 2×2×2 k-mesh, bands at 2 k-points): 2.6 min on 16 vCPUs (AMD EPYC).", "Our DFT code, r²SCAN single point with band energies (40 atoms, 32 k-points, bands at 4 k-points): 18 s on 4 vCPUs (AMD EPYC).", "Our DFT code, r²SCAN DFPT Γ-point phonons, permittivity and Born charges with their ground state (40 atoms, 3×3×3 k-mesh): 9.3 min on 16 vCPUs (AMD EPYC).", "pydefect, finite-size charge corrections, 60 runs: 2 to 5 s each on 4 vCPUs, summing to 2.6 min.", "Its runs, timed or not, include those on the perfect crystal, and any on an element, but not those behind its hull of competing phases."]}}